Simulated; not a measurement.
{"material": "amorphous SiO₂/largely crystalline HfO₂ with an oxide layer of 75% Li and 25% Ba", "family": "dipole layers between amorphous silica and largely crystalline hafnia", "design": {"dopant": "Li", "codopant": "Ba", "share": 25}, "added_cations_1e14_per_cm2": {"Ba": 1.81, "Li": 5.44}, "method": "Learned potentials made this structure. NEP89 quenched the two films, and PET-MAD relaxed them, and then, with every mass set to 25 u, melted the middle of the stack at 5000 K, held it at 3200 K for 4.5 ps, cooled it to 1400 K in 9 ps and then to 100 K, and relaxed it. r²SCAN at 500 eV (PAW, Γ point, dipole correction) then relaxed it for up to 12 steps, towards 0.12 eV/Å. Atoms tagged 0 stayed where the potentials put them, and those tagged 2 moved as one body. The undoped stacks' and crystalline oxides' values were calculated beforehand in the DFT code, with the same PAW files. A threshold shift is the vacuum step of a blank, which is the same stack with a layer of HfO₂, less this stack's.", "check_against_measurements": "This method missed its check: for six elements, differences between mean shifts were 0.32 V off, where 0.25 was allowed and predicting no change gives 0.44. That supports a large change's direction, and not its size. The other quantities are unchecked. No measured shift was compared for Ba. No measured shift was compared for Li.", "limits": "There is no silicon channel, gate metal or fixed charge, and the layer was put at the interface by hand. The potentials have no explicit long-range electrostatics. PET-MAD's energies favour large dipoles more than r²SCAN's do, so it probably exaggerates differences between layers. The slab's free faces can set its gap. The melt's height is fixed by an assumed volume for each oxide, which the added thickness mostly repeats.", "note": "This is one small glass. Its step scatters from glass to glass by 0.6 to 1.2 V, depending on the layer, so only the mean of many is a prediction. A state's shares are as the DFT code divides it among the atoms, and another division would give other shares.", "zero_of_the_shifts": "The blank only adds HfO₂ to HfO₂, which should shift nothing, yet its vacuum step lies 0.26 ± 0.05 V from that of the stack with no layer, for an unknown cause. So the zero of these shifts is unsure by about that much, and those from the blank were mostly more negative than the measured ones.", "threshold_shift_of_all_cells_V": {"mean": -1.077, "standard_error": 0.077, "cells": 126, "mean_from_the_stack_with_no_layer": -0.805}, "r2SCAN": {"vacuum_step_hafnia_less_silica_eV": 0.982, "slab_gap_eV": 3.202, "highest_filled_state_shares": {"O": 0.95, "Si": 0.0, "Hf": 0.05, "Ba": 0.0, "Li": 0.0}, "lowest_empty_state_shares": {"O": 0.66, "Si": 0.24, "Hf": 0.0, "Ba": 0.0, "Li": 0.1}, "threshold_shift_V": -2.837, "largest_force_left_eV_per_angstrom": 0.089, "dopants": {"Ba": {"effective_coordination_number": 5.24, "oxygen_bond_angstrom": 2.682, "share_of_its_oxygens_on_Si": 0.5, "share_of_its_oxygens_on_Hf": 0.58}, "Li": {"effective_coordination_number": 2.71, "oxygen_bond_angstrom": 1.927, "share_of_its_oxygens_on_Si": 0.6, "share_of_its_oxygens_on_Hf": 0.47}}, "Si_O_Si_bridges": 45, "oxygens_on_one_Si": 6, "O_O_bonds": 0}, "structure_from_the_learned_potentials": {"cell_angstrom": [10.5, 10.5, 28.0], "elements": "O O O O O O O O O O Si O O Si O Si O Si Si Si O O Si O Si Si O O O O O O O O O Si Si Si Si O O O O Si Si Si Si O O O O O O Si O Si Si Si O Si Si O O O Si O O O O O O O Hf O O Hf O O O Hf Hf O Hf O Hf Hf Hf Hf O Hf O O Hf O O O Hf Hf Hf O O O O O O O O O O O O Hf Hf O Hf Hf O O O Hf O O Hf O O O O O Hf O O O O O O Hf O O Hf O O O O Hf O Ba Li O Li Ba O Li Li Li Li O O", "tags": "0000001010011001100101110011100000010111111100110101001010111010101111111112112222111122112121221122222111122212112212111111212121221221221122221111111111111", "positions_angstrom": [[5.554, 1.892, 6.228], [6.562, 4.452, 5.72], [10.26, 9.547, 7.666], [0.335, 1.472, 8.784], [4.855, 10.169, 7.593], [3.696, 0.195, 5.252], [9.554, 4.46, 12.13], [0.95, 10.071, 5.339], [3.187, 10.364, 14.402], [6.982, 8.707, 7.694], [5.445, 3.518, 6.523], [3.508, 7.774, 13.72], [3.314, 3.181, 11.367], [2.313, 3.588, 6.156], [0.058, 5.784, 7.931], [3.585, 6.966, 9.587], [1.508, 9.098, 12.714], [0.138, 5.9, 6.317], [1.889, 1.726, 8.388], [4.453, 7.656, 12.419], [4.656, 7.613, 8.498], [2.013, 7.055, 9.13], [2.424, 9.007, 14.105], [8.008, 3.654, 9.396], [2.177, 0.62, 5.712], [10.296, 10.442, 8.994], [6.956, 4.241, 12.456], [4.585, 0.838, 11.51], [8.66, 2.246, 11.604], [8.821, 9.131, 5.635], [3.919, 3.954, 6.065], [5.776, 3.847, 8.113], [0.394, 7.495, 5.967], [2.238, 0.575, 7.321], [6.264, 9.827, 5.452], [5.69, 10.151, 11.4], [7.304, 8.705, 6.08], [3.198, 1.609, 11.105], [0.775, 6.003, 9.389], [9.861, 0.022, 12.196], [8.822, 0.32, 9.74], [6.408, 5.619, 10.17], [3.777, 7.829, 10.955], [2.749, 4.658, 10.944], [7.601, 5.665, 6.163], [6.919, 4.729, 8.916], [8.63, 0.658, 11.372], [5.393, 9.024, 12.509], [7.612, 5.646, 7.785], [3.798, 5.385, 9.884], [9.173, 5.46, 5.716], [1.866, 1.002, 11.804], [2.057, 3.175, 7.704], [10.387, 9.056, 6.123], [0.711, 9.755, 10.152], [5.102, 0.3, 6.109], [6.72, 5.71, 11.76], [5.566, 8.991, 8.458], [1.345, 4.565, 10.003], [0.906, 10.183, 11.733], [8.388, 3.452, 12.722], [7.103, 7.134, 5.626], [5.455, 6.39, 12.513], [1.957, 2.213, 5.29], [9.638, 6.133, 12.06], [1.336, 4.87, 5.806], [5.862, 9.586, 9.916], [8.052, 6.602, 11.983], [2.538, 5.519, 12.225], [10.232, 6.485, 10.544], [2.974, 1.444, 9.522], [7.156, 0.203, 11.858], [4.752, 2.98, 17.206], [1.287, 2.846, 15.277], [4.807, 6.964, 19.11], [1.299, 7.243, 21.215], [4.873, 2.731, 15.232], [6.647, 4.166, 16.93], [8.299, 5.878, 22.691], [10.049, 4.578, 22.32], [4.801, 1.994, 21.218], [4.801, 5.875, 22.688], [10.064, 5.591, 18.544], [8.292, 1.739, 19.099], [1.277, 2.966, 17.259], [8.281, 8.243, 17.505], [6.547, 9.827, 22.317], [6.552, 4.582, 22.318], [9.968, 4.159, 17.038], [6.528, 0.354, 18.616], [6.548, 8.354, 20.926], [1.276, 4.481, 18.777], [1.298, 1.992, 21.22], [9.905, 1.661, 17.032], [1.298, 8.683, 22.74], [8.297, 0.625, 22.695], [4.802, 8.204, 17.549], [10.042, 0.34, 18.566], [10.047, 9.829, 22.318], [3.05, 3.104, 20.934], [10.049, 3.104, 20.932], [8.296, 8.684, 22.738], [4.802, 3.434, 22.745], [1.45, 8.338, 15.22], [6.55, 6.966, 17.129], [4.82, 4.474, 18.73], [8.286, 4.465, 18.911], [4.796, 0.625, 22.69], [10.049, 8.354, 20.928], [3.049, 8.356, 20.928], [3.056, 1.637, 17.09], [8.298, 7.242, 21.213], [3.033, 5.537, 18.579], [9.984, 6.941, 16.967], [4.798, 7.243, 21.214], [3.05, 4.578, 22.32], [1.257, 1.708, 19.017], [1.3, 5.874, 22.689], [3.116, 6.905, 17.085], [6.543, 5.535, 18.57], [8.334, 6.994, 19.068], [3.019, 4.182, 17.001], [1.331, 8.288, 17.331], [1.271, 7.003, 18.993], [8.3, 3.435, 22.745], [8.254, 9.708, 18.881], [10.046, 5.826, 20.733], [4.819, 1.717, 19.014], [8.299, 1.992, 21.22], [1.288, 9.724, 18.774], [1.298, 3.432, 22.748], [3.042, 0.576, 20.734], [6.64, 1.641, 17.07], [3.049, 5.827, 20.734], [10.045, 0.576, 20.735], [3.064, 0.339, 18.613], [4.799, 8.683, 22.741], [6.546, 0.577, 20.734], [8.295, 3.007, 17.5], [9.968, 9.391, 17.04], [1.296, 0.624, 22.692], [6.551, 5.827, 20.73], [6.552, 3.105, 20.931], [3.048, 9.83, 22.318], [10.334, 6.654, 13.358], [5.718, 0.455, 14.813], [10.26, 7.678, 14.813], [6.5, 9.429, 16.954], [7.655, 1.98, 8.943], [1.985, 5.321, 14.601], [8.376, 2.918, 14.216], [10.048, 2.296, 15.055], [9.663, 3.604, 10.274], [6.458, 3.75, 14.939], [2.771, 1.643, 15.11], [4.847, 9.674, 18.938], [3.157, 9.386, 17.127]]}, "structure_after_r2SCAN": {"cell_angstrom": [10.5, 10.5, 28.0], "elements": "O O O O O O O O O O Si O O Si O Si O Si Si Si O O Si O Si Si O O O O O O O O O Si Si Si Si O O O O Si Si Si Si O O O O O O Si O Si Si Si O Si Si O O O Si O O O O O O O Hf O O Hf O O O Hf Hf O Hf O Hf Hf Hf Hf O Hf O O Hf O O O Hf Hf Hf O O O O O O O O O O O O Hf Hf O Hf Hf O O O Hf O O Hf O O O O O Hf O O O O O O Hf O O Hf O O O O Hf O Ba Li O Li Ba O Li Li Li Li O O", "tags": "0000001010011001100101110011100000010111111100110101001010111010101111111112112222111122112121221122222111122212112212111111212121221221221122221111111111111", "positions_angstrom": [[5.554, 1.892, 6.228], [6.562, 4.452, 5.72], [10.26, 9.547, 7.666], [0.335, 1.472, 8.784], [4.855, 10.169, 7.593], [3.696, 0.195, 5.252], [9.553, 4.521, 12.11], [0.95, 10.071, 5.339], [3.202, 10.456, 14.226], [6.982, 8.707, 7.694], [5.445, 3.518, 6.523], [3.543, 7.83, 13.699], [3.306, 3.204, 11.356], [2.313, 3.588, 6.156], [0.058, 5.784, 7.931], [3.588, 6.964, 9.583], [1.596, 9.093, 12.57], [0.138, 5.9, 6.317], [1.889, 1.726, 8.388], [4.475, 7.679, 12.4], [4.656, 7.613, 8.498], [2.019, 7.064, 9.113], [2.45, 9.081, 14.004], [8.027, 3.683, 9.402], [2.177, 0.62, 5.712], [10.296, 10.442, 8.994], [6.971, 4.257, 12.389], [4.571, 0.847, 11.479], [8.727, 2.277, 11.572], [8.821, 9.131, 5.635], [3.919, 3.954, 6.065], [5.776, 3.847, 8.113], [0.394, 7.495, 5.967], [2.238, 0.575, 7.321], [6.264, 9.827, 5.452], [5.696, 10.179, 11.374], [7.304, 8.705, 6.08], [3.185, 1.633, 11.096], [0.783, 6.019, 9.384], [9.861, -0.001, 12.168], [8.826, 0.333, 9.728], [6.382, 5.632, 10.14], [3.812, 7.842, 10.929], [2.753, 4.679, 10.922], [7.601, 5.665, 6.163], [6.919, 4.729, 8.916], [8.647, 0.685, 11.362], [5.437, 9.034, 12.462], [7.612, 5.646, 7.785], [3.795, 5.377, 9.834], [9.173, 5.46, 5.716], [1.814, 1.058, 11.745], [2.057, 3.175, 7.704], [10.387, 9.056, 6.123], [0.723, 9.748, 10.117], [5.102, 0.3, 6.109], [6.715, 5.732, 11.723], [5.566, 8.991, 8.458], [1.338, 4.578, 9.99], [0.913, 10.198, 11.688], [8.404, 3.488, 12.682], [7.103, 7.134, 5.626], [5.461, 6.403, 12.494], [1.957, 2.213, 5.29], [9.62, 6.196, 12.021], [1.336, 4.87, 5.806], [5.884, 9.614, 9.894], [8.034, 6.64, 11.914], [2.556, 5.609, 12.152], [10.219, 6.516, 10.501], [2.987, 1.463, 9.506], [7.151, 0.28, 11.824], [4.721, 3.093, 17.015], [1.28, 2.953, 15.076], [4.77, 7.068, 18.874], [1.267, 7.35, 20.988], [4.825, 2.844, 15.03], [6.612, 4.293, 16.701], [8.266, 5.984, 22.463], [10.017, 4.685, 22.092], [4.769, 2.101, 20.99], [4.769, 5.982, 22.46], [10.031, 5.694, 18.323], [8.265, 1.848, 18.857], [1.256, 3.067, 17.068], [8.242, 8.365, 17.297], [6.515, 9.934, 22.09], [6.519, 4.688, 22.09], [9.951, 4.281, 16.808], [6.5, 0.466, 18.401], [6.515, 8.461, 20.698], [1.245, 4.585, 18.559], [1.266, 2.099, 20.992], [9.882, 1.771, 16.806], [1.265, 8.79, 22.513], [8.265, 0.732, 22.467], [4.772, 8.32, 17.33], [10.003, 0.453, 18.351], [10.015, 9.936, 22.09], [3.018, 3.211, 20.706], [10.017, 3.211, 20.704], [8.264, 8.791, 22.51], [4.77, 3.541, 22.517], [1.411, 8.455, 15.064], [6.517, 7.084, 16.907], [4.798, 4.578, 18.518], [8.256, 4.568, 18.672], [4.763, 0.732, 22.462], [10.017, 8.461, 20.7], [3.017, 8.462, 20.7], [3.032, 1.745, 16.883], [8.266, 7.349, 20.985], [3.008, 5.65, 18.371], [9.966, 7.052, 16.74], [4.766, 7.35, 20.986], [3.018, 4.685, 22.092], [1.222, 1.815, 18.79], [1.267, 5.98, 22.461], [3.075, 7.007, 16.866], [6.517, 5.65, 18.345], [8.304, 7.093, 18.832], [2.993, 4.292, 16.805], [1.299, 8.407, 17.164], [1.239, 7.101, 18.78], [8.268, 3.542, 22.517], [8.217, 9.812, 18.668], [10.014, 5.932, 20.505], [4.792, 1.823, 18.787], [8.267, 2.099, 20.992], [1.249, 9.839, 18.578], [1.266, 3.539, 22.52], [3.009, 0.683, 20.506], [6.606, 1.764, 16.852], [3.017, 5.934, 20.506], [10.012, 0.683, 20.507], [3.033, 0.442, 18.401], [4.766, 8.79, 22.514], [6.514, 0.684, 20.506], [8.271, 3.126, 17.259], [9.932, 9.508, 16.831], [1.264, 0.731, 22.464], [6.518, 5.933, 20.503], [6.519, 3.212, 20.703], [3.015, 9.937, 22.091], [10.305, 6.768, 13.293], [5.764, 0.596, 14.662], [10.213, 7.719, 14.808], [6.472, 9.551, 16.73], [7.798, 1.985, 8.968], [1.953, 5.447, 14.549], [8.358, 2.942, 14.165], [10.069, 2.328, 14.933], [9.693, 3.678, 10.292], [6.392, 3.878, 14.791], [2.792, 1.776, 14.923], [4.824, 9.779, 18.714], [3.115, 9.492, 16.931]]}, "run_times": ["melt and quench of 2 cells with the learned potential PET-MAD, 64 runs (157 atoms): 1,957 to 4,808 s each on 4 vCPUs (AMD EPYC, Intel Xeon).", "r²SCAN relaxation, 126 runs (157 atoms): 85 to 944 s each on 16 vCPUs (AMD EPYC, Intel Xeon).", "HSE06 single point, 4 runs (157 atoms): 383 to 562 s each on 16 vCPUs (AMD EPYC)."]}